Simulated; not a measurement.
{"formula": "Sc2Mn3Co", "space_group": "Cmcm", "property": "electric field gradients and quadrupole couplings", "method": {"name": "r²SCAN", "program": "dft", "known_error": "In our tests on 74 crystals, none a known magnet or with a U, 83 quadrupole couplings lay typically 10% from the measured ones, but small ones can be far off, and in four salts with nearly degenerate d orbitals Fe's Mössbauer splittings were mostly 1.6 to 3 times too large."}, "notes": ["The gradients are for atoms at rest. Vzz is the tensor's principal value of largest size. A coupling is the size of eQVzz/h, for the isotope's tabulated quadrupole moment Q (Stone, IAEA, INDC(NDS)-0833, 2021). A site's number counts its element's sites in the structure's order.", "The gradients are those of the magnetic state, whose order, uneven filling of the orbitals or slight distortion can give a site a gradient or an asymmetry that the structure's symmetry forbids. Where it makes a site's atoms differ, the largest is given. An NQR line leaves out the hyperfine field of that order, which would split it.", "The remaining notes are on the crystal's structure and ground state.", "r²SCAN puts the magnetic metals Cr, Fe and Co too low in energy beside many of their compounds, so one that has been made can seem unstable, most of all where that element is among its competing phases.", "A non-collinear magnetic order, of which none was calculated, may be lower.", "r²SCAN can give a metal moments that are too large, or that the real one lacks, and can choose the wrong order.", "r²SCAN's large moments on Mn made several metals' volumes over 5% too large in our tests."], "caution": "Some of these results are doubtful; see the notes after them.", "structure": {"cell": {"a": 5.262, "b": 8.579, "c": 8.326}, "sites": [["Sc", "8f", 0, 0.3337, 0.0614], ["Mn", "4c", 0, 0.8277, 0.25], ["Mn", "8g", 0.2458, 0.079, 0.25], ["Co", "4a", 0, 0, 0]], "relaxed_in": "r²SCAN", "starting_structure": "a calculated one from the Open Quantum Materials Database"}, "values": {"sites": {"Sc": {"Vzz_1e21_V_per_m2": 1.17, "asymmetry": 0.65, "Vzz_axis": "along a", "isotope": "45Sc", "quadrupole_coupling_size_MHz": 6.23, "highest_NQR_line_MHz": 1.27}, "Mn1": {"Vzz_1e21_V_per_m2": -3.01, "asymmetry": 0.07, "isotope": "55Mn", "quadrupole_coupling_size_MHz": 24.0, "highest_NQR_line_MHz": 7.2}, "Mn2": {"Vzz_1e21_V_per_m2": 3.2, "asymmetry": 0.78, "isotope": "55Mn", "quadrupole_coupling_size_MHz": 25.5, "highest_NQR_line_MHz": 7.01}, "Co": {"Vzz_1e21_V_per_m2": -2.88, "asymmetry": 0.94, "isotope": "59Co", "quadrupole_coupling_size_MHz": 29.3, "highest_NQR_line_MHz": 5.67}}}, "ground_state": {"method": "r²SCAN", "program": "dft", "energy_above_hull_meV_per_atom": 33, "magnetic_order": "ferrimagnetic", "kind_of_order_is_decided_in_this_method": false}, "notes_on_the_results": {"notes": ["At Mn1, Mn2 and Co, a coarser mesh of k-points may change the gradient by up to a quarter, or by 0.04 × 10²¹ V/m² where it is small.", "Where the asymmetry is near 1, Vzz's sign and axis say little.", "The remaining notes are on the crystal's structure and ground state.", "The crystal's relaxation began in space group P6_3/mmc with 12 atoms in the primitive cell, and didn't keep that symmetry.", "The magnetic order is undecided, since the runs disagree on how the lowest states rank."]}, "run_times": {"this_property": ["r²SCAN single point with electric field gradients, 2 runs (12 atoms, spin-polarised): 39 s (500 k-points) and 91 s (960 k-points) on 16 vCPUs (AMD EPYC)."]}}